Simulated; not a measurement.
{"formula": "Y3Zr3TaN8", "space_group": "R-3m", "property": "plasma frequency and Fermi velocity", "method": {"name": "r²SCAN", "program": "The DFT code and BoltzTraP2 26.3.1", "known_error": "In our tests on 28 metals, its plasma frequencies missed the measured ones by 13% in the median and were mostly too high, most of all in the magnets Fe and FeSn, at 1.7 and 2.6 times the measured."}, "notes": ["BoltzTraP2 interpolated the bands from 288 irreducible k-points. The sums over the Fermi surface are at 300 K, without spin–orbit coupling. The plasma frequency is Drude's, unscreened. All electrons are taken to have one mean free path λ, which isn't calculated. Correlations that make electrons heavier are left out."], "structure": {"cell": {"a": 6.517, "c": 16.546}, "sites": [["Y", "9d", 0.5, 0, 0.5], ["Zr", "9e", 0.5, 0, 0], ["Ta", "3a", 0, 0, 0], ["N", "6c", 0, 0, 0.2558], ["N", "18h", 0.1568, 0.8432, 0.0713]], "relaxed_in": "r²SCAN", "starting_structure": "a calculated one from the Alexandria database"}, "values": {"plasma_frequency_eV": 4.5, "rms_fermi_velocity_1e5_m_per_s": 8.2, "resistivity_times_mean_free_path_1e-16_ohm_m2": 20.0, "lowest_plasma_frequency_eV": 4.47, "highest_plasma_frequency_eV": 4.56, "resistivity_times_mean_free_path_along_best_axis_1e-16_ohm_m2": 19.1, "resistivity_times_mean_free_path_along_worst_axis_1e-16_ohm_m2": 20.4}, "ground_state": {"method": "r²SCAN", "program": "dft", "energy_above_hull_meV_per_atom": 41, "magnetic_order": "none"}, "notes_on_the_results": {"notes": ["The plasma frequency is 4.47 eV in the ab plane and 4.56 along c, with a root mean square of 4.50. On their own k-mesh, these sums have 0.16 states per eV and atom at the Fermi level.", "The resistivity times λ is 20.4 × 10⁻¹⁶ Ω m² in the ab plane and 19.1 along c, with a harmonic mean of 20.0."]}, "run_times": {"this_property": ["r²SCAN single point with band energies, 5 runs (15 atoms, 6×6×6 k-mesh): from 7 s (bands at 44 k-points) to 22 s (bands at 320 k-points) on 16 vCPUs (AMD EPYC), summing to 75 s.", "BoltzTraP2, band interpolation and Boltzmann transport, 3 runs (15 atoms, 3 bands): from 4 s (44 irreducible k-points) to 4 s (288 irreducible k-points) on 4 vCPUs (Intel Xeon), summing to 12 s.", "Together these used 21 vCPU-minutes."]}}